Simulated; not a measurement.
{"formula": "KSrPO4", "space_group": "Pnma", "property": "Bader charges", "method": {"name": "r²SCAN, with Bader's analysis of the density", "program": "our DFT code", "known_error": "In our tests on over 100 crystals, our DFT code's and VASP's mean charges of an element differed by 0.01 e in the median, and by about 0.3 e at most, in perchlorates, where our DFT code's match a calculation with all the electrons."}, "notes": ["A Bader charge is not an oxidation state: in a salt it's usually smaller, and in an alloy it also counts how the atoms share the space.", "Our own script averages the atoms' charges, and gives any maximum of the density on a bond between two like atoms of a non-metal or metalloid to those atoms.", "The remaining notes are on the crystal's structure and ground state.", "The gap in r²SCAN is typically 20 to 30% too narrow, by our tests."], "structure": {"cell": {"a": 7.347, "b": 5.549, "c": 9.631}, "sites": [["K", "4c", 0.1571, 0.25, 0.085], ["Sr", "4c", 0.4964, 0.25, 0.8035], ["P", "4c", 0.2279, 0.25, 0.4173], ["O", "4c", 0.0184, 0.25, 0.4237], ["O", "4c", 0.3059, 0.25, 0.5671], ["O", "8d", 0.207, 0.5215, 0.8402]], "relaxed_in": "r²SCAN", "starting_structure": "a measured one from the Crystallography Open Database"}, "values": {"mean_charges_e": {"K": 0.85, "Sr": 1.68, "P": 3.85, "O": -1.6}, "mean_basin_volumes_Å3": {"K": 17.2, "Sr": 16.5, "P": 2.8, "O": 15.4}}, "ground_state": {"method": "r²SCAN", "program": "our DFT code", "energy_above_hull_meV_per_atom": 0, "magnetic_order": "none"}, "run_times": {"this_property": ["Our DFT code, r²SCAN single point with Bader charges (28 atoms, 96 k-points): 15 s on 16 vCPUs (AMD EPYC)."]}}